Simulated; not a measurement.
{"formula": "Sn2Ta2O7", "space_group": "Fd-3m", "property": "phonon spectrum", "method": {"name": "harmonic phonons by finite displacements in r²SCAN", "program": "Our DFT code for the forces and phonopy 4.13 for the interpolation, with our own scripts for the force constants and sums", "known_error": "In our tests of r²SCAN, 11 of 136 crystals with a measured structure had an imaginary mode, and in 7 crystals whose lowest mode was at 20i to 73i cm⁻¹, VASP's lay within 9 cm⁻¹ of it."}, "notes": ["The force constants are from frozen waves at 3 distinct wavevectors, on a superlattice that is at least 15 Å across.", "The LO–TO splitting is from Born charges and ε∞ found by perturbation theory in our DFT code with r²SCAN.", "The zone's boundary is listed only where a wave doubles the cell.", "The dispersion's lines are in the reciprocal axes of the conventional cell, and run from Γ up to the wave that doubles the primitive cell. A point with * is interpolated, which is least sure for the lowest branches, and can make a real mode imaginary. At ζ = 0 the longitudinal modes have their shift for that direction.", "A negative frequency is an imaginary one.", "The values leave out spin–orbit coupling.", "The remaining notes are on the crystal's structure and ground state.", "The gap in r²SCAN is typically 20 to 30% too narrow, by our tests."], "caution": "Some of these results are doubtful; see the notes after them.", "values": {"has_imaginary_modes": true, "most_imaginary_frequency_cm-1": -268, "most_imaginary_at": "Γ", "highest_frequency_cm-1": 864, "optical_frequencies_at_gamma_cm-1": [-268, -268, -268, -50, -50, -50, -29, -29, -29, 48, 48, 66, 66, 66, 88, 88, 88, 111, 111, 111, 130, 130, 160, 160, 160, 216, 230, 230, 230, 264, 281, 281, 281, 289, 289, 289, 314, 314, 314, 321, 321, 324, 324, 338, 338, 338, 385, 437, 437, 437, 480, 480, 480, 481, 505, 505, 505, 620, 620, 620, 863, 863, 863], "frequencies_at_zone_boundary_cm-1": {"L": [-247, -247, -34, -5, -5, -2, -2, 49, 49, 60, 60, 64, 79, 88, 88, 105, 124, 124, 139, 140, 140, 141, 141, 157, 180, 188, 192, 217, 217, 228, 230, 230, 248, 261, 261, 275, 282, 282, 288, 299, 299, 314, 314, 320, 336, 336, 370, 370, 396, 400, 400, 410, 447, 449, 473, 473, 505, 568, 568, 591, 591, 620, 718, 841, 857, 857], "X": [-225, -225, 14, 14, 26, 26, 40, 40, 59, 59, 83, 83, 88, 88, 129, 129, 143, 143, 145, 145, 150, 150, 160, 160, 199, 199, 215, 215, 218, 218, 236, 236, 240, 240, 260, 260, 270, 270, 293, 293, 303, 303, 328, 328, 359, 359, 367, 367, 386, 386, 411, 411, 437, 437, 470, 470, 561, 561, 574, 574, 604, 604, 783, 783, 857, 857]}, "dispersion_cm-1": {"(ζ, 0, 0)": {"ζ = 0": [-268, -268, -261, -50, -50, -50, -29, -29, 0, 0, 0, 39, 48, 48, 66, 66, 66, 88, 88, 95, 111, 111, 130, 130, 160, 160, 160, 216, 217, 230, 230, 230, 264, 281, 281, 289, 289, 289, 313, 314, 314, 321, 321, 324, 324, 338, 338, 338, 385, 404, 437, 437, 437, 480, 480, 481, 505, 505, 505, 620, 620, 620, 657, 863, 863, 863], "ζ = 1/2*": [-248, -248, -169, -34, -24, -24, 14, 14, 44, 51, 51, 69, 71, 89, 89, 95, 95, 96, 102, 114, 135, 135, 140, 151, 185, 192, 192, 199, 220, 227, 227, 228, 252, 277, 277, 278, 284, 284, 284, 305, 313, 316, 327, 327, 336, 336, 339, 348, 393, 407, 421, 421, 439, 466, 476, 476, 529, 529, 530, 607, 617, 617, 695, 846, 860, 860], "ζ = 1": [-225, -225, 14, 14, 26, 26, 40, 40, 59, 59, 83, 83, 88, 88, 129, 129, 143, 143, 145, 145, 150, 150, 160, 160, 199, 199, 215, 215, 218, 218, 236, 236, 240, 240, 260, 260, 270, 270, 293, 293, 303, 303, 328, 328, 359, 359, 367, 367, 386, 386, 411, 411, 437, 437, 470, 470, 561, 561, 574, 574, 604, 604, 783, 783, 857, 857]}, "(ζ, ζ, 0)": {"ζ = 0": [-268, -268, -261, -50, -50, -50, -29, -29, 0, 0, 0, 39, 48, 48, 66, 66, 66, 88, 88, 95, 111, 111, 130, 130, 160, 160, 160, 216, 217, 230, 230, 230, 264, 281, 281, 289, 289, 289, 313, 314, 314, 321, 321, 324, 324, 338, 338, 338, 385, 404, 437, 437, 437, 480, 480, 481, 505, 505, 505, 620, 620, 620, 657, 863, 863, 863], "ζ = 1/2*": [-248, -216, -71, -27, -11, -10, 33, 42, 48, 54, 55, 78, 84, 89, 96, 102, 102, 104, 127, 136, 139, 145, 150, 160, 186, 187, 206, 210, 218, 222, 226, 236, 241, 270, 273, 274, 275, 278, 286, 286, 293, 319, 330, 332, 338, 350, 350, 354, 397, 405, 405, 416, 434, 454, 474, 483, 520, 540, 561, 591, 611, 614, 721, 830, 857, 863], "ζ = 1": [-225, -225, 14, 14, 26, 26, 40, 40, 59, 59, 83, 83, 88, 88, 129, 129, 143, 143, 145, 145, 150, 150, 160, 160, 199, 199, 215, 215, 218, 218, 236, 236, 240, 240, 260, 260, 270, 270, 293, 293, 303, 303, 328, 328, 359, 359, 367, 367, 386, 386, 411, 411, 437, 437, 470, 470, 561, 561, 574, 574, 604, 604, 783, 783, 857, 857]}, "(ζ, ζ, ζ)": {"ζ = 0": [-268, -268, -261, -50, -50, -50, -29, -29, 0, 0, 0, 39, 48, 48, 66, 66, 66, 88, 88, 95, 111, 111, 130, 130, 160, 160, 160, 216, 217, 230, 230, 230, 264, 281, 281, 289, 289, 289, 313, 314, 314, 321, 321, 324, 324, 338, 338, 338, 385, 404, 437, 437, 437, 480, 480, 481, 505, 505, 505, 620, 620, 620, 657, 863, 863, 863], "ζ = 1/4*": [-258, -258, -182, -41, -30, -30, -16, -16, 41, 41, 55, 55, 65, 65, 89, 89, 90, 101, 101, 109, 123, 123, 140, 140, 169, 194, 194, 203, 210, 226, 226, 229, 256, 276, 276, 281, 281, 284, 300, 300, 317, 321, 321, 325, 334, 334, 343, 343, 390, 406, 425, 425, 438, 471, 477, 477, 505, 531, 531, 612, 612, 620, 685, 854, 860, 860], "ζ = 1/2": [-247, -247, -34, -5, -5, -2, -2, 49, 49, 60, 60, 64, 79, 88, 88, 105, 124, 124, 139, 140, 140, 141, 141, 157, 180, 188, 192, 217, 217, 228, 230, 230, 248, 261, 261, 275, 282, 282, 288, 299, 299, 314, 314, 320, 336, 336, 370, 370, 396, 400, 400, 410, 447, 449, 473, 473, 505, 568, 568, 591, 591, 620, 718, 841, 857, 857]}}, "density_of_states": {"bin_width_cm-1": 50, "percent_of_modes": [6, 11, 11, 6, 10, 11, 9, 5, 6, 4, 3, 4, 3, 0, 1, 0, 1, 3], "percent_imaginary": 6.5}, "mean_frequency_cm-1": null, "zero_point_energy_meV_per_atom": null, "vibrational_entropy_J_per_K_mol_atoms": null, "isochoric_heat_capacity_J_per_K_mol_atoms": null}, "structure": {"origin_choice": 2, "cell": {"a": 10.629}, "sites": [["Sn", "16c", 0, 0, 0], ["Ta", "16d", 0.5, 0.5, 0.5], ["O", "8a", 0.125, 0.125, 0.125], ["O", "48f", 0.4377, 0.125, 0.125]], "relaxed_in": "r²SCAN", "starting_structure": "a calculated one from the Materials Project"}, "ground_state": {"method": "r²SCAN", "program": "our DFT code", "energy_above_hull_meV_per_atom": 137, "magnetic_order": "none"}, "notes_on_the_results": {"notes": ["There are imaginary modes at 3 of the 3 wavevectors that were calculated. The lowest calculated mode is 268i cm⁻¹ at Γ. It has 90% of its kinetic energy on O and 10% on Sn. O moves furthest. So the crystal would distort at 0 K.", "The optical frequencies at Γ are without the shift of the longitudinal modes, which takes none above the highest.", "The sums over the modes don't count as values, since they need every mode to be real. With every imaginary mode, which is 6.5% of all, taken as a real one of the same size, the sums over the zone give a mean frequency of 289 cm⁻¹, a zero-point energy of 53.8 meV per atom, and at 298 K an entropy of 27.8 and a heat capacity of 20.5 J/(K·mol of atoms). The lowest gap in the spectrum runs from 370 to 383 cm⁻¹."]}, "run_times": {"this_property": ["Our DFT code, r²SCAN single point (22 atoms, 4×4×4 k-mesh): 10 s on 4 vCPUs (AMD EPYC).", "Our DFT code, r²SCAN single point, 19 runs: from 13 s (22 atoms, 4×4×4 k-mesh) to 42 s (44 atoms, 32 k-points) on 16 vCPUs (AMD EPYC), summing to 8.7 min.", "Our DFT code, r²SCAN DFPT permittivity and Born charges with their ground state (22 atoms, 4×4×4 k-mesh, further k-points of its own for the field's response): 15 s on 16 vCPUs (AMD EPYC).", "phonopy, phonon spectrum and thermal properties from given force constants (22 atoms): 4 s on 4 vCPUs (AMD EPYC).", "phonopy, phonon density of states from given force constants (22 atoms): 3 s on 4 vCPUs (AMD EPYC).", "phonopy, phonon dispersion from given force constants (22 atoms): 2 s on 4 vCPUs (AMD EPYC).", "Together these used 2.4 vCPU-hours."]}}